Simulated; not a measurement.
{"formula": "Zr2Au3Zn3", "space_group": "R3m", "property": "orbital make-up of the electronic states", "method": {"name": "r²SCAN, with Löwdin's projections of the states", "program": "our DFT code", "known_error": "In our tests on 61 crystals, our DFT code and VASP agreed within 0.05 eV on a centre and 1 point on a share nine times in ten, but another choice of orbitals often changes a share by 10 to 60% of itself, and typically moves a centre by 0.1 eV, or by 0.3 for an early metal's d and 0.7 for a metal's p."}, "notes": ["Our DFT code projects the states on free atoms' orbitals, made orthogonal by Löwdin's method, and our own script averages over energy, so counts and shares are approximate.", "A shell's centre is the mean energy of the middle 80% of its filled states, over all its element's atoms, and its marks are the means around their 10% and 90% points. Its count includes its share of the bonds, so a formally empty shell has one too.", "In our tests against measurement (in arXiv:1505.05245 and arXiv:2007.11150), r²SCAN put the d states of Zn and Cd 1.6 to 3.2 eV too high.", "Energies are from the Fermi level, and states are counted down to −12 eV, or −17 for Zr 4d and Zn 3d. A shell may have gaps between its marks, so its centre is a mean and needn't be a level. Weight in a distant band can pull a mark far out, and the centre too.", "Densities of states are of both spins, and are converged to about 5%, except beside narrow peaks and in dips. Those at the Fermi level are averaged over about 0.1 eV, so beside a steep edge they take in its tail.", "The rest of the states lies in shells that aren't named, such as most elements' outer s, or in no orbital, as between the atoms. Most metals' empty p shells aren't projected on, so their neighbours' counts and shares take in part of that weight.", "These states are calculated without spin–orbit coupling, which would split Au 5d."], "values": {"filled_shells": {"Zr 4d": {"electrons_per_atom": 3.6, "centre_eV": -2.7, "lower_mark_eV": -6.6, "upper_mark_eV": -0.4}, "Au 5d": {"electrons_per_atom": 9.6, "centre_eV": -5.33, "lower_mark_eV": -6.6, "upper_mark_eV": -4.0}, "Zn 3d": {"electrons_per_atom": 10.0, "centre_eV": -7.66, "lower_mark_eV": -8.0, "upper_mark_eV": -7.0}}, "states_at_the_fermi_level_per_eV_per_atom": 0.21, "mean_states_per_eV_per_atom_in_ranges_from_the_fermi_level": {"−1.5 to 0 eV": 0.46, "−0.3 to 0 eV": 0.29, "0 to 0.3 eV": 0.2, "0 to 1.5 eV": 0.45}, "shares_at_the_fermi_level_percent": {"Zr 4d": 55, "Au 5d": 9, "Zn 3d": 1, "the rest": 36}, "states_at_the_fermi_level_per_eV_per_atom_of_its_element": {"Zr 4d": 0.47, "Au 5d": 0.05, "Zn 3d": 0.005}}, "structure": {"cell": {"a": 4.613, "c": 22.637}, "sites": [["Zr", "3a", 0, 0, 0], ["Zr", "3a", 0, 0, 0.5006], ["Au", "3a", 0, 0, 0.122], ["Au", "3a", 0, 0, 0.6282], ["Au", "3a", 0, 0, 0.8747], ["Zn", "3a", 0, 0, 0.2518], ["Zn", "3a", 0, 0, 0.3759], ["Zn", "3a", 0, 0, 0.7498]], "relaxed_in": "r²SCAN", "starting_structure": "a calculated one from the Alexandria database"}, "ground_state": {"method": "r²SCAN", "program": "our DFT code", "energy_above_hull_meV_per_atom": 25, "magnetic_order": "none"}, "notes_on_the_results": {"notes": ["Within 1.5 eV of the Fermi level the density of states, per eV and atom and averaged over about 0.1 eV, is highest (0.92) at +1.30 eV. Within 1.5 eV of the Fermi level it is lowest (0.20) at +0.10 eV."]}, "run_times": {"this_property": ["Our DFT code, r²SCAN single point with density of states (8 atoms, 9×9×9 k-mesh, 17×17×17 k-mesh for the density of states): 47 s on 16 vCPUs (AMD EPYC)."]}}